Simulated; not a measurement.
{"formula": "As2Se3", "space_group": "C2/m", "property": "core-level shift in X-ray photoemission", "of": {"line": "Se 3d", "reference": "2H-NbSe₂, in space group 194"}, "method": {"name": "r²SCAN without spin–orbit coupling, with a core electron taken out of one atom in a supercell of 50 atoms, and the valence electrons relaxed (ΔSCF). Our own script subtracts the reference crystal's result", "program": "VASP 6.6.1, with our DFT code and pydefect 0.10.1 for a charged supercell's images", "known_error": "In our tests on 31 lines of mostly covalent crystals with a gap and no oxygen or halogen, it missed the measured shifts by 0.3 eV on average, usually too high, and by about 0.9 in diamond, AlN and ZnS, while in ionic oxides most shifts were about 1 eV too high."}, "notes": ["The hole leaves the supercell charged. The screening part includes a correction of +0.11 eV for its periodic images, with the electrons' permittivity of 10.7 to 22.6 that our DFT code gives in r²SCAN.", "Counted from the valence band's top, as the known error's measurements of such crystals are too, a shift tells as much of that top as of the atom's charge. Counted from the Fermi level, as most spectra are, the line would lie higher by up to that top's real distance from the conduction band. The top is r²SCAN's, whose error differs between kinds of state, so a small shift between two crystals with unlike tops may be the functional's.", "The sites of Se are numbered as the structure lists them, and a value without a site is the mean over its atoms.", "A positive shift is a higher binding energy than the reference's. The initial-state part is from the level's depth in the ground state, and the screening part is positive where the hole is screened less well than in the reference. Satellites, vibrations and surfaces are left out.", "The level's depth is from the crystal's own cell, and the screening part from two runs of the supercell with the same settings, with the hole and without. There the hole's atom is a species of its own, and the others may have softer PAW files.", "The reference was calculated at its measured structure.", "The remaining notes are on the crystal's structure and ground state.", "The measured crystal that matches it was made under high pressure, and may be only metastable at normal pressure.", "A real form can lie above another if it is made at high pressure or temperature. DFT can also misrank two forms, as r²SCAN puts rutile above anatase, and hcp Co above bcc."], "caution": "The crystal's structure or ground state is in some doubt; see the notes after the results.", "values": {"binding_energy_from_the_valence_band_top_eV": 53.61, "binding_energy_shift_eV": 0.51, "initial_state_part_eV": 0.5, "screening_part_eV": 0.0, "binding_energy_from_the_valence_band_top_by_site_eV": {"Se1": 53.51, "Se2": 53.57, "Se3": 53.74}, "binding_energy_shift_by_site_eV": {"Se1": 0.41, "Se2": 0.47, "Se3": 0.64}, "initial_state_part_by_site_eV": {"Se1": 0.45, "Se2": 0.43, "Se3": 0.64}, "screening_part_by_site_eV": {"Se1": -0.04, "Se2": 0.04, "Se3": 0.01}, "counted_from": "the valence band's top", "reference_counted_from": "the Fermi level"}, "structure": {"cell": {"a": 13.679, "b": 3.734, "c": 9.503, "beta": 94.74}, "sites": [["As", "4i", 0.1154, 0, 0.4328], ["As", "4i", 0.2955, 0, 0.8623], ["Se", "4i", 0.1309, 0, 0.9661], ["Se", "4i", 0.2728, 0, 0.3346], ["Se", "4i", 0.4665, 0, 0.7111]], "relaxed_in": "r²SCAN+rVV10", "starting_structure": "a measured one from the Crystallography Open Database"}, "ground_state": {"method": "r²SCAN+rVV10", "program": "our DFT code", "energy_above_hull_meV_per_atom": 14, "magnetic_order": "none"}, "notes_on_the_results": {"notes": ["The remaining notes are on the crystal's structure and ground state.", "The crystal lies 14 meV per atom above another structure of this formula, a measured one (COD 9011471) in space group P2_1/c, whose strongest bonds, judged by their lengths, form layers.", "At its size, the gap in r²SCAN+rVV10 is typically 20 to 40% too narrow, by our tests, and can be under half the real one."]}, "run_times": {"this_property": ["Our DFT code, r²SCAN DFPT permittivity and Born charges with their ground state (10 atoms, 144 k-points, further k-points of its own for the field's response): 85 s on 16 vCPUs (AMD EPYC).", "pydefect, image-charge correction: 2 s on 4 vCPUs (AMD EPYC).", "Its runs, timed or not, include those on its reference."]}}